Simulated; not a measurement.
{"formula": "NiB", "space_group": "Pnma", "property": "relaxed structure and formation energy", "method": {"name": "r²SCAN", "program": "dft", "known_error": "On alloys and other crystals with few anions or none in our tests, it missed measured formation enthalpies by 0.05 eV per atom and volumes by 1.5% on average. Its competing phases and elements may have used one too. Put on one zero, their energies agreed within 0.13 meV per atom in nine of ten, but about one magnetic run in fifty ended in another state."}, "notes": ["A learned potential took the relaxation's first steps, and DFT finished it. No distortion of lower symmetry was looked for, except any that an order of spins or orbitals brings, so the crystal may be unstable against one.", "The hull is built from a list of measured and predicted phases of these elements, in the same method. Most of those were relaxed by a learned potential and then loosely by DFT, which in a few left the potential's cell as it was.", "In our tests the cohesive energies of 22 transition metals missed by 0.4 eV per atom on average, and a compound carries its elements' errors in proportion.", "The states at the Fermi level are averaged over about 0.1 eV.", "The formation energy is relative to ferromagnetic fcc Ni and α-rhombohedral B."], "values": {"formation_energy_eV_per_atom": -0.238, "energy_above_hull_meV_per_atom": 10, "cohesive_energy_eV_per_atom": 5.66, "band_gap_eV": 0.0, "states_at_fermi_level_per_eV_per_atom": 0.36, "unenhanced_sommerfeld_coefficient_mJ_per_K2_per_mol_of_atoms": 0.86, "density_g_per_cm3": 7.28, "volume_Å3_per_atom": 7.92, "magnetic_order": "none", "dimensions_of_bonding": 3, "is_polar": false, "nearest_neighbours_Å": {"B–B": 1.78, "Ni–B": 2.12}, "neighbours": {"Ni": "7 B (2 at 2.12, 1 at 2.14 and 4 at 2.15 Å) and 6 Ni (4 at 2.58 and 2 at 2.62 Å)", "B": "2 B at 1.78 Å (112° apart) and 7 Ni (2 at 2.12, 1 at 2.14 and 4 at 2.15 Å)"}, "lowest_mixture_of_other_formulas": [{"formula": "Ni4B3", "space_group": "Pnma", "share_of_atoms": 0.875, "formation_energy_eV_per_atom": -0.283, "structure_is_from": "the Materials Project"}, {"formula": "B", "share_of_atoms": 0.125}], "energy_above_that_mixture_meV_per_atom": 10}, "measured": ["Measured on NiB (Cmcm): band gap 0 eV (metallic, no gap).", "Measured on NiB (CrB type, Cmcm): density 7.13 g/cm³.", "Measured on NiB (Cmcm): formation enthalpy -46 kJ/mol (quoted from thermochemical reference data).", "Measured on NiB (orthorhombic, Cmcm): formation enthalpy -46.4 kJ/mol (298 K).", "Measured on NiB (Cmcm): formation enthalpy -46 kJ/mol, or -0.2384 eV/atom (quoted from thermochemical reference data).", "Measured on NiB (Cmcm): volume 8.02 Å³/atom (diffraction)."], "structure": {"cell": {"a": 5.458, "b": 2.955, "c": 3.93}, "sites": [["Ni", "4c", 0.1793, 0.25, 0.1171], ["B", "4c", 0.0342, 0.25, 0.6165]], "relaxed_in": "r²SCAN", "before_relaxation": {"source": "a calculated one from the Alexandria database", "space_group": "Pnma", "cell": {"a": 5.506, "b": 2.978, "c": 3.961}, "sites": [["Ni", "4c", 0.1793, 0.25, 0.117], ["B", "4c", 0.0333, 0.25, 0.614]]}}, "notes_on_the_results": {"notes": ["Another structure of this formula, a measured one (COD 9008947) in space group Cmcm, lies 8 meV per atom below the crystal. That structure has a formation energy of −0.245 eV per atom and 7.9 Å³ per atom, and is listed with 4 atoms in its primitive cell. On its own mesh of k-points, that structure's gap is zero in r²SCAN.", "The relaxed crystal is itself among the listed phases, one built by analogy with a form of FeB.", "No lower state came from starting with parallel spins."]}, "run_times": {"relaxation_and_ground_state": ["The learned potential PET-OMat, first guess at the structure, which DFT may not use (8 atoms): 12 s on 4 vCPUs (AMD EPYC).", "r²SCAN single point, 5 runs (8 atoms): from 7 s (144 k-points, spin-polarised) to 14 s (490 k-points, spin-polarised, light settings) on 4 vCPUs (AMD EPYC), summing to 55 s.", "r²SCAN relaxation (8 atoms, 560 k-points, 6 steps): 6 s on 16 vCPUs (AMD EPYC).", "r²SCAN single point with band energies (8 atoms, 630 k-points, bands at 507 k-points): 7 s on 16 vCPUs (AMD EPYC).", "Together these used 7.9 vCPU-minutes."]}}